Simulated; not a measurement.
{"formula": "Nb2PdSn", "space_group": "P2_1/m", "property": "relaxed structure and formation energy", "method": {"name": "r²SCAN", "program": "dft", "known_error": "On alloys and other crystals with few anions or none in our tests, it missed measured formation enthalpies by 0.05 eV per atom and volumes by 1.5% on average. Its competing phases and elements may have used any of our builds. Put on one zero, their energies agreed within 0.13 meV per atom in nine of ten, but about one magnetic run in fifty ended in another state."}, "notes": ["A learned potential took the relaxation's first steps, and DFT finished it. No distortion of lower symmetry was looked for, except any that an order of spins or orbitals brings, so the crystal may be unstable against one.", "The values with spin–orbit coupling rest on a further run, with no atom moved. All the others leave it out.", "The hull is built from a list of measured and predicted phases of these elements, in the same method. Most of those were relaxed by a learned potential and then loosely by DFT, which in a few left the potential's cell as it was.", "In our tests the cohesive energies of 22 transition metals missed by 0.4 eV per atom on average, and a compound carries its elements' errors in proportion.", "The states at the Fermi level are averaged over about 0.1 eV.", "A label such as Nb1 counts that element's sites, in the structure's order.", "The formation energy is relative to bcc Nb, fcc Pd (ferromagnetic in r²SCAN, unlike the real metal; the moments lower that metal by about 10 meV per Pd atom) and grey Sn.", "r²SCAN puts grey tin, the reference for Sn, about 0.1 eV per atom too far below white tin, the metal (against the real difference in Mehl et al., arXiv:2010.07168). So a metal's formation energy can be about 0.1 eV too high for each Sn atom, as our fit to measured intermetallics also finds, with a wide scatter. That changes its energy above the hull only where elemental Sn is a competing phase."], "values": {"formation_energy_eV_per_atom": -0.29, "energy_above_hull_meV_per_atom": 41, "cohesive_energy_eV_per_atom": 5.35, "band_gap_eV": 0.0, "states_at_fermi_level_per_eV_per_atom": 0.55, "unenhanced_sommerfeld_coefficient_mJ_per_K2_per_mol_of_atoms": 1.29, "density_g_per_cm3": 9.36, "volume_Å3_per_atom": 18.23, "magnetic_order": "none", "formation_energy_with_spin_orbit_eV_per_atom": -0.288, "band_gap_with_spin_orbit_eV": 0.0, "states_at_fermi_level_with_spin_orbit_per_eV_per_atom": 0.55, "dimensions_of_bonding": 3, "is_polar": false, "nearest_neighbours_Å": {"Pd–Sn": 2.75, "Nb–Nb": 2.82}, "neighbours": {"Nb1": "10 Nb (6 at 2.82 to 2.83 and 4 at 3.20 to 3.46 Å), 2 Sn at 2.92 Å and 2 Pd at 3.19 and 3.24 Å", "Nb2": "10 Nb at 2.82 to 3.46 Å, 2 Pd at 2.85 Å and 2 Sn at 3.17 and 3.24 Å", "Pd": "5 Sn (1 at 2.75, 2 at 2.82 and 2 at 2.83 Å), 4 Nb (2 at 2.85, 1 at 3.19 and 1 at 3.24 Å) and 2 Pd at 3.31 Å", "Sn": "5 Pd (1 at 2.75, 2 at 2.82 and 2 at 2.83 Å), 4 Nb (2 at 2.92, 1 at 3.17 and 1 at 3.24 Å) and 2 Sn at 3.26 Å"}, "lowest_mixture_of_other_formulas": [{"formula": "Nb3Sn", "space_group": "Pm-3n", "share_of_atoms": 0.609, "formation_energy_eV_per_atom": -0.226, "structure_is_from": "the Materials Project"}, {"formula": "Pd5Sn3", "space_group": "C2/c", "share_of_atoms": 0.261, "formation_energy_eV_per_atom": -0.523, "structure_is_by_analogy": true}, {"formula": "NbPd2", "space_group": "Immm", "share_of_atoms": 0.13, "formation_energy_eV_per_atom": -0.436, "structure_is_from": "the Materials Project"}], "energy_above_that_mixture_meV_per_atom": 41}, "structure": {"cell": {"a": 4.462, "b": 3.46, "c": 9.507, "beta": 96.56}, "sites": [["Nb", "2e", 0.0288, 0.25, 0.1186], ["Nb", "2e", 0.4699, 0.25, 0.8759], ["Pd", "2e", 0.5964, 0.25, 0.364], ["Sn", "2e", 0.9007, 0.25, 0.6323]], "relaxed_in": "r²SCAN", "before_relaxation": {"source": "a calculated one from the Alexandria database", "space_group": "P2_1/m", "cell": {"a": 4.515, "b": 3.459, "c": 9.544, "beta": 96.31}, "sites": [["Nb", "2e", 0.027, 0.25, 0.1183], ["Nb", "2e", 0.4717, 0.25, 0.8763], ["Pd", "2e", 0.5928, 0.25, 0.3654], ["Sn", "2e", 0.9045, 0.25, 0.6326]]}}, "notes_on_the_results": {"notes": ["Another structure of this formula, one from Alexandria in space group Immm, lies 26 meV per atom below the crystal. That structure has a formation energy of −0.316 eV per atom and 17.7 Å³ per atom, and is listed with 4 atoms in its primitive cell. On its own mesh of k-points, that structure's gap is zero in r²SCAN.", "No lower state came from starting with parallel spins."]}, "run_times": {"relaxation_and_ground_state": ["The learned potential PET-MAD, first guess at the structure, which DFT may not use (8 atoms): 18 s on 4 vCPUs (AMD EPYC).", "r²SCAN single point, 4 runs (8 atoms): from 10 s (210 k-points, light settings) to 17 s (210 k-points, spin-polarised, light settings) on 4 vCPUs (AMD EPYC), summing to 55 s.", "r²SCAN single point (8 atoms, 616 k-points): 13 s on 16 vCPUs (AMD EPYC).", "r²SCAN relaxation (8 atoms, 288 k-points, 7 steps): 13 s on 16 vCPUs (AMD EPYC).", "r²SCAN single point with band energies (8 atoms, 324 k-points, bands at 428 k-points): 13 s on 16 vCPUs (AMD EPYC).", "r²SCAN single point with density of states (8 atoms, 150 k-points, 1,200-point k-mesh for the density of states): 12 s on 16 vCPUs (AMD EPYC).", "r²SCAN+SOC single point with density of states (8 atoms, 150 k-points, 1,200-point k-mesh for the density of states): 40 s on 16 vCPUs (AMD EPYC).", "Together these used 29 vCPU-minutes."]}}